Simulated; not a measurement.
{"formula": "OsGa3", "space_group": "P4_2/mnm", "property": "point defect", "of": {"defect": "Sn on Ga's site", "site": ["Ga", "8j", 0.3456, 0.3456, 0.266]}, "method": {"name": "HSE06 supercell at one k-point, with the atoms held where r²SCAN left them after a search in PBEsol, and corrected for its size", "program": "VASP 6.6.1, with our DFT code for the band gap and the permittivities, and pydefect 0.10.1 for the correction"}, "notes": ["Charges from +1 to −1 were calculated, in a supercell of 64 atoms whose images lie 11.4 Å apart. There, at one mean-value k-point, away from Γ, VASP relaxed twelve defect structures with PBEsol, and then, with r²SCAN, the best at each charge that the defect held. A relaxation stops, often at its first step in the second functional, once it is predicted to gain under 4 meV more in the first or 8 meV in the second, and that gain is counted. One that runs out of steps may have up to 50 meV left. The size correction (after Kumagai and Oba) uses a static permittivity of 27 to 31 by axis. Of two sites it is on the one that is lowest at a charge of +1, by 0.27 eV in PBEsol. Its other charges were started only there, and on another site its levels may differ.", "VASP then ran HSE06 on three of the defect's structures and on the perfect cell, with the atoms held. Those are the states that were stable in r²SCAN or might become so, and the hybrid hasn't tested any other charge. The valence-band top is the perfect cell's highest level, moved by r²SCAN's step from its k-point to the true top, and the gap of 1.1 eV is HSE06's by our DFT code. These values leave out spin–orbit coupling, which hardly changes the ground state's gap.", "Only the nearest neighbours are listed, so longer bonds may be left out.", "The remaining notes are on the crystal's structure and ground state.", "In an intermetallic compound, boride, carbide or silicide of a transition metal, the gap in r²SCAN can be too wide as well as too narrow."], "caution": "Some of these results are doubtful; see the notes after them.", "values": {"host_band_gap_eV": 1.15, "stable_charges": [1, 0, -1], "transition_levels": [{"charges": "+1/0", "above_valence_band_eV": null, "below_conduction_band_eV": null}, {"charges": "0/-1", "above_valence_band_eV": null, "below_conduction_band_eV": null}]}, "structure": {"cell": {"a": 6.483, "c": 6.788}, "sites": [["Os", "4f", 0.161, 0.161, 0], ["Ga", "4c", 0, 0.5, 0], ["Ga", "8j", 0.3456, 0.3456, 0.266]], "relaxed_in": "r²SCAN", "starting_structure": "a calculated one from the Materials Project"}, "ground_state": {"method": "r²SCAN", "program": "our DFT code", "energy_above_hull_meV_per_atom": 0, "magnetic_order": "none"}, "notes_on_the_results": {"notes": ["A carrier is widely spread in the hybrid. In so small a cell its exchange with itself and the size correction then make its level too deep, so that isn't settled.", "As the Fermi level rises through the gap, the defect's charge goes from +1 to 0, then −1. (+1/0) isn't settled, and came out 1.03 eV above the valence-band top and 0.11 eV below the conduction-band bottom. (0/−1) isn't settled, and came out 1.04 eV above the valence-band top and 0.10 eV below the conduction-band bottom.", "Counting from the valence-band top, the study from r²SCAN's energies, in the same gap, has (+1/−1) at 0.95 eV.", "At a charge of +1, it has 3 Os at 2.53 to 2.64 Å and 3 Ga at 2.92 to 3.02 Å, where Ga had 3 Os at 2.47 to 2.59 Å and 3 Ga at 2.83 to 2.92 Å. At a charge of 0, with one unpaired electron and 72% of the atoms' spin on four Os and one Sn, it has 3 Os at 2.56 to 2.68 Å and 5 Ga at 2.82 to 3.12 Å, where Ga had 3 Os at 2.47 to 2.59 Å and 5 Ga at 2.83 to 3.05 Å. At a charge of −1, it has 3 Os at 2.63 to 2.78 Å and 4 Ga at 2.66 to 3.11 Å, where Ga had 3 Os at 2.47 to 2.59 Å and 5 Ga at 2.83 to 3.05 Å (of which 2 Ga are now 3.27 to 3.29 Å away), and lies 0.7 Å off the site.", "At a charge of 0 a carrier has a wide orbital, which in so small a cell gains up to 0.11 eV too much by exchange with itself, so it may be bound that much less."], "on_the_method": {"known_error": "Twenty donors' levels were 0.13 eV from measured ones on average, but the eight deeper than 0.1 eV were 0.3 off and the worst 1.2."}}, "run_times": {"this_property": ["Our DFT code, r²SCAN single point (16 atoms, 36 k-points): 8 s on 4 vCPUs (AMD EPYC).", "Our DFT code, HSE06 single point with band energies (16 atoms, 54 k-points, bands at 4 k-points): 3.7 min on 16 vCPUs (Intel Xeon).", "Our DFT code, r²SCAN single point with band energies (16 atoms, 5×5×5 k-mesh, bands at 4 k-points): 21 s on 4 vCPUs (Intel Xeon).", "Our DFT code, r²SCAN DFPT Γ-point phonons, permittivity and Born charges with their ground state (16 atoms, 5×5×5 k-mesh, further k-points of its own for the field's response): 2.9 min on 16 vCPUs (Intel Xeon).", "pydefect, finite-size charge corrections, 13 runs: 1 to 3 s each on 4 vCPUs (AMD EPYC), summing to 26 s.", "Its runs, timed or not, include those on the perfect crystal, and the semilocal search for the defect's structures."]}}